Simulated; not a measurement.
{"formula": "MnInAlF6", "space_group": "P312", "property": "band gap and magnetic moments under pressure", "method": {"name": "r²SCAN+U (U = 1.7 eV on Mn), from cells of slightly less and more volume with the shape and atoms relaxed, at 0 K", "program": "dft", "known_error": "In our tests of r²SCAN on nine mostly stiff crystals without moments, the gap's dE/d ln V was on average 1.0 eV from the measured one and its dE/dP 7 meV per GPa, though a soft crystal's error per GPa can be many times that, and those tests say nothing of a magnet's slopes."}, "notes": ["The remaining notes are on the crystal's structure and ground state.", "In our tests on five chlorides and bromides, the gap in r²SCAN with a U was up to 1.5 eV too narrow. We have tested no fluoride, whose gap may be several eV too narrow.", "r²SCAN+U can choose the wrong magnetic order, or give one to a crystal that really has none."], "caution": "Some of these results are doubtful; see the notes after them.", "structure": {"cell": {"a": 5.339, "c": 5.838}, "sites": [["Mn", "1a", 0, 0, 0], ["In", "1d", "1/3", "2/3", 0.5], ["Al", "1e", "2/3", "1/3", 0], ["F", "6l", 0.3758, 0.065, 0.8232]], "relaxed_in": "r²SCAN+U (U = 1.7 eV on Mn)", "starting_structure": "a calculated one from the Alexandria database"}, "values": {"gap_slope_with_pressure_meV_per_GPa": null, "gap_slope_with_log_volume_eV": null, "least_direct_gap_slope_with_log_volume_eV": null, "log_moment_slope_with_log_volume": 0.0, "hydrostatic_bulk_modulus_GPa": 36.1}, "ground_state": {"method": "r²SCAN+U", "program": "dft", "energy_above_hull_meV_per_atom": 50, "band_gap_eV": 4.0, "magnetic_order": "ferromagnetic", "kind_of_order_is_decided_in_this_method": false}, "notes_on_the_results": {"notes": ["With 2% less and more volume (steps of 0.02 in ln V), and the shape and atoms relaxed, in the same magnetic order, the pressure changes by +0.76 and −0.68 GPa, which is a bulk modulus of 36.1 GPa. Each 1% of volume changes a by 0.13% and c by 0.73%.", "The r²SCAN+U gap changes by −31 meV when squeezed and by +16 meV when stretched. Those make no single slope. The squeezed side alone gives a dE/d ln V of 1.55 eV and the stretched side 0.80, and neither counts as a result.", "The least direct gap changes by −26 meV when squeezed and by +6 meV when stretched. Those make no single slope. The squeezed side alone gives a dE/d ln V of 1.28 eV and the stretched side 0.30, and neither counts as a result.", "The integral of the spin density's size, which is 0.56 μB per atom, changes by 0.00% when squeezed and by 0.00% when stretched, so d ln m/d ln V is 0.00. The net moment doesn't change.", "The remaining notes are on the crystal's structure and ground state.", "The magnetic order is undecided, since the lowest states are too close to rank with confidence.", "The gap depends on the order: in r²SCAN+U and on the same k-points, another state, with opposed spins and no net moment, has a gap that is 0.12 eV wider."]}, "run_times": {"this_property": ["r²SCAN+U relaxation in a fixed cell, 5 runs (9 atoms, 7×7×7 k-mesh, spin-polarised): from 12 s (1 step) to 28 s (4 steps) on 16 vCPUs (AMD EPYC), summing to 92 s.", "r²SCAN+U single point with band energies, 3 runs (9 atoms, 7×7×7 k-mesh, bands at 43 k-points, spin-polarised): 10 to 11 s each on 16 vCPUs (AMD EPYC), summing to 32 s.", "Together these used 33 vCPU-minutes."]}}